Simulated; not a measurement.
{"formula": "Na2Te", "space_group": "Fm-3m", "property": "the gap and the moments in a hybrid functional", "method": {"name": "a hybrid functional, starting from the crystal as relaxed in r²SCAN+rVV10", "program": "dft", "settings": {"hybrid": "r2SCANh"}, "run_in": "r²SCANh", "as_run": ["The DFT code calculated the crystal as relaxed in r²SCAN+rVV10, with no atom moved, in r²SCANh, which has 10% exact exchange at every range, with the rest of exchange and correlation from r²SCAN."], "in_general": "Bands and any moments are made self-consistent in the hybrid from the ground state's magnetic order, with atoms held and without spin–orbit coupling. The less a crystal screens, the more exact exchange it needs. In our tests against 125 nonmagnetic solids' measured gaps, HSE06 was mostly nearer where PBE0 gave under 5 eV, which averaged 0.5 too wide. PBE0 was nearer above. Beyond 6.5 eV both fell short. The DFT code gives the levels and the moments, and our own scripts find the band edges among them.", "caveats": ["Spin–orbit coupling, which is left out, may narrow this gap. In our tests on 257 tellurides, pooled over methods from PBE and r²SCAN to hybrids and G₀W₀, it took 0.2 eV off the gap in the median, and up to 0.6."]}, "notes": ["The DFT code calculated the crystal as relaxed in r²SCAN+rVV10, with no atom moved, in r²SCANh, which has 10% exact exchange at every range, with the rest of exchange and correlation from r²SCAN."], "values": {"band_gap_by_r²SCANh_in_eV": 3.18}, "structure": {"cell": {"a": 7.239}, "sites": [["Na", "8c", 0.25, 0.25, 0.25], ["Te", "4a", 0, 0, 0]], "relaxed_in": "r²SCAN+rVV10", "starting_structure": "a measured one from the Crystallography Open Database"}, "notes_on_the_results": {"notes": ["Band gap (r²SCANh): 3.18 eV, direct, at Γ. Spin–orbit coupling, which is left out, may narrow this gap. In our tests on 257 tellurides, pooled over methods from PBE and r²SCAN to hybrids and G₀W₀, it took 0.2 eV off the gap in the median, and up to 0.6. r²SCAN+rVV10's own gap is 2.64 eV, and direct."]}, "run_times": {"this_calculation": ["r²SCANh single point with band energies (3 atoms, 5×5×5 k-mesh, bands at 2 k-points): 8 s on 16 vCPUs (Intel Xeon)."]}}